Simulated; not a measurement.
{"formula": "In4AsP3", "space_group": "P-43m", "property": "Seebeck coefficient against doping and temperature", "of": {"carriers": "holes"}, "method": {"name": "Boltzmann equation at a constant relaxation time, on HSE06's bands with spin–orbit coupling, as our own script fitted them to its levels and r²SCAN's", "program": "The DFT code and BoltzTraP2 26.3.1", "known_error": "In our tests on 16 doped crystals with gaps under 1 eV in r²SCAN, it missed 66 measured coefficients by 20 μV/K in the median, and nine in ten by under 70."}, "notes": ["BoltzTraP2 interpolated the bands from 118 k-points that symmetry leaves distinct, and misses further points near the edges by about 1 meV.", "Each mass is that of one parabolic band with as many holes and the same conductivity or Seebeck coefficient.", "While one sign of carrier conducts, the coefficient depends on how the relaxation time changes with energy, and not on its length. The second set of values has scattering in proportion to the density of states, which in doped crystals missed measurements by more, nearly always falling short, and sometimes had the wrong sign.", "Doping only moves the Fermi level in the static crystal's bands, which is crude at 10²¹ per cm³. Phonon drag and polarons are left out, and whether the crystal can be so doped or so heated isn't calculated."], "caution": "Some of these results are doubtful; see the notes after them.", "structure": {"cell": {"a": 5.934}, "sites": [["In", "4e", 0.2539, 0.2539, 0.2539], ["As", "1a", 0, 0, 0], ["P", "3c", 0, 0.5, 0.5]], "relaxed_in": "r²SCAN+rVV10", "starting_structure": "an ordered model of a disordered alloy, made by putting other elements into a structure from the Materials Project or the Crystallography Open Database and relaxing it with the learned potential PET-OMat"}, "values": {"net_doping_per_cm3": [1e+18, 1e+19, 1e+20, 1e+21], "seebeck_coefficient_microvolt_per_K": {"300 K": [470, 278, 124, 43], "600 K": [591, 395, 214, 83], "900 K": [659, 464, 274, 117]}, "seebeck_coefficient_with_scattering_by_density_of_states_microvolt_per_K": {"300 K": [398, 208, 67, 25], "600 K": [507, 311, 140, 48], "900 K": [474, 378, 196, 71]}, "conductivity_over_relaxation_time_1e18_per_ohm_m_s": {"300 K": [0.056, 0.55, 5.2, 51], "600 K": [0.053, 0.52, 5.1, 51], "900 K": [0.052, 0.51, 5.1, 50]}, "undoped_seebeck_coefficient_microvolt_per_K": {"600 K": -660, "900 K": -408}, "undoped_seebeck_coefficient_with_scattering_by_density_of_states_microvolt_per_K": {"600 K": -901, "900 K": -590}, "undoped_conductivity_over_relaxation_time_1e18_per_ohm_m_s": {"600 K": 8.6e-05, "900 K": 0.0056}, "undoped_carriers_of_each_sign_per_cm3": {"600 K": 230000000000000.0, "900 K": 1.7e+16}, "fermi_level_below_the_valence_band_top_eV": {"300 K": [-0.07, -0.01, 0.08, 0.31], "600 K": [-0.21, -0.09, 0.05, 0.3], "900 K": [-0.37, -0.19, 0.0, 0.29]}, "conductivity_mass_in_electron_masses": {"300 K": [0.5, 0.51, 0.54, 0.55], "600 K": [0.54, 0.54, 0.55, 0.56], "900 K": [0.55, 0.55, 0.55, 0.56]}, "seebeck_mass_in_electron_masses": {"300 K": [0.83, 0.85, 1.0, 1.5], "600 K": [1.1, 1.1, 1.2, 1.4], "900 K": [1.2, 1.2, 1.3, 1.5]}, "highest_power_factor_over_relaxation_time_1e10_W_per_m_K2_s": {"300 K": 10, "600 K": 35, "900 K": 69}, "doping_at_that_power_factor_per_cm3": {"300 K": 5e+20, "600 K": 7e+20, "900 K": 1e+21}, "seebeck_coefficient_at_that_power_factor_microvolt_per_K": {"300 K": 61, "600 K": 97, "900 K": 117}, "with_a_coefficient_of_at_least_100_microvolt_per_K": {"highest_power_factor_over_relaxation_time_1e10_W_per_m_K2_s": {"300 K": 8.8, "600 K": 35}, "doping_at_that_power_factor_per_cm3": {"300 K": 2e+20, "600 K": 7e+20}, "seebeck_coefficient_at_that_power_factor_microvolt_per_K": {"300 K": 101, "600 K": 101}}, "gap_of_these_bands_eV": 1.1}, "ground_state": {"method": "r²SCAN+rVV10", "program": "dft", "energy_above_hull_meV_per_atom": 4, "magnetic_order": "none"}, "notes_on_the_results": {"notes": ["The bands are r²SCAN's, corrected by a fit to HSE06's own levels at 38 k-points. Near the edges the fit misses a point that is left out of it by about 2 meV, on average.", "The bands have a gap of 1.10 eV, against a gap of 0.79 eV in r²SCAN with spin–orbit coupling.", "Within 0.3 eV of their top, the valence bands have maxima at Γ (one valley, shared by 2 bands) and at Γ (one valley, 0.19 eV lower).", "The undoped values hang on the gap, and the coefficient above all on the assumption that electrons and holes have the same relaxation time. At 600 and 900 K they hold only for a perfect crystal, since a real one's defects can outnumber so few carriers. At 600 K the coefficient can be tens of μV/K off, since the sums count no state over 18 kT from the Fermi level. At 300 K the gap is too wide for the sums to give them.", "The highest power factor is sought among the dopings of 10¹⁷ to 10²¹ per cm³ that give the coefficient the carriers' own sign, and leave the Fermi level within 0.5 eV of the gap. At 900 K it is still rising at one of those limits. At 300 and 600 K its coefficient is under 100 μV/K in size, so the carriers' own conduction of heat would leave a poor thermoelectric.", "The remaining notes are on the crystal's structure and ground state.", "At its size, the gap in r²SCAN+rVV10 is typically 20 to 40% too narrow, by our tests, and can be under half the real one."]}, "run_times": {"this_property": ["r²SCAN single point, 2 runs (8 atoms): 5 s (54 k-points) and 9 s (256 k-points) on 4 vCPUs (AMD EPYC).", "r²SCAN single point with band energies, 2 runs (8 atoms, 108 k-points): 7 s (bands at 3 k-points) and 14 s (bands at 51 k-points) on 4 vCPUs (AMD EPYC).", "r²SCAN+SOC single point with band energies, 3 runs (8 atoms, 5×5×5 k-mesh): from 12 s (bands at 19 k-points) to 21 s (bands at 60 k-points) on 16 vCPUs (AMD EPYC), summing to 52 s.", "r²SCAN+SOC single point with band energies, 2 runs (8 atoms, 5×5×5 k-mesh): 19 s (bands at 8 k-points) and 21 s (bands at 4 k-points) on 4 vCPUs (AMD EPYC).", "Gaussian-process model of a hybrid's correction to the bands, 3 runs: 1 to 2 s each on 4 vCPUs, summing to 5 s.", "HSE06+SOC single point with band energies, 2 runs (8 atoms, 3×3×3 k-mesh, light settings): 2.7 min (bands at 15 k-points) and 3.2 min (bands at 19 k-points) on 16 vCPUs (AMD EPYC).", "BoltzTraP2, band interpolation and Boltzmann transport (8 atoms, 18 bands, 118 irreducible k-points): 13 s on 4 vCPUs (AMD EPYC).", "BoltzTraP2, band interpolation and search for valleys (8 atoms, 18 bands, 118 irreducible k-points): 9 s on 4 vCPUs (AMD EPYC).", "Together these used 1.9 vCPU-hours."]}}